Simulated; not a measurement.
{"title": "Diffusion of In through Os, by vacancies", "series": ["Guests in Os, on the host's site", "In in elemental metals, on the host's site"], "method": "Plane-wave PAW DFT in our DFT code, in a neutral periodic cell of the ideal crystal, of fixed size, at 0 K, with no zero-point energy or spin–orbit coupling. The learned potential PET-OMat-S 1.0 proposed starting structures, and gives none of the values. r²SCAN relaxed them with quicker settings: a 3×3×2 k-mesh, a smearing of 0.2 eV, coarser grids, larger cores for a host's late metals, and plane waves that fade out around 390 eV. r²SCAN's energies are single points at those structures, on a 6×6×5 mesh (interpolated from a coarser one) with that cutoff at 570 eV and a search for lower electronic and magnetic states, and are extrapolated from a smearing of 0.1 eV to none. PBEsol, RPBE and optB86b-vdW gave single points on the coarse mesh, with spin only where r²SCAN has moments and with those structures stretched to each one's own lattice, and take r²SCAN's correction for the mesh.", "search": "The potential found 7 forms and tried 42 paths between them. r²SCAN then made 8 relaxations, screened the saddles that could matter by single points, and made 8 climbing-image elastic bands, from bent starts. No saddle's vibrations were calculated. The search allows one vacancy, within 4.9 Å of the guest, and at most one host atom on a wrong site, so it leaves out clusters of vacancies. This is diffusion through the perfect lattice, while in a real film grain boundaries are often much faster.", "definitions": "The migration barrier is the highest saddle of the lowest path found on which the guest can travel without end, over the defect's lowest form. The pair has to travel as a whole, so the vacancy must also get round the guest, or leave it and come back. A binding energy is positive where the two attract. The activation energies are the highest saddle over the lone guest on its site, with and without the cost of making the vacancy, and hold at low temperature while few guests are paired. But where a vacancy costs less than the binding energy, most guests on these sites are paired in equilibrium, so the one with equilibrium vacancies counts from the pair, and equals the migration barrier. Clusters aren't allowed for. A guest that prefers another sort of site has to pay that difference too. A removed host atom joins the host. A relaxation volume is by how much the defect would swell the crystal at a fixed shape (which the bulk modulus also assumes), and directions are on the conventional cell's three axes.", "known_errors": "Against measurements, the main method's activation energies were 7% off on average (0.23 eV, and at worst 32% too low, for Pt in Pt) for self-diffusion in 9 metals, and 6% off on average (0.22 eV, and at worst 17% too high, for Al in Zr) for 14 solutes in Ni, W, Ti and Zr. Differences between guests in one host were off by 0.28 eV, which is 74% of their mean size, and 10 of the 11 over 0.3 eV had the right sign. That misses our mark for the differences. The barrier wasn't checked apart from the other terms. In tests, a final mesh 1.6 times as dense moved 9 barriers by 0.01 eV on average (0.4% of their size, and 0.03 eV at most), and 21 vacancies' formation energies by 0.03 eV on average (1.4% of their size, and 0.13 eV at most). Cells of twice the size moved 14 barriers by 0.09 eV on average (3.0% of their size, and 0.39 eV at most), and 12 vacancies' formation energies by 0.07 eV on average (2.3% of their size, and 0.29 eV at most). VASP in our DFT code's place moved 7 barriers by 0.01 eV on average (0.3% of their size, and 0.02 eV at most), and 4 vacancies' formation energies by 0.01 eV on average (0.3% of their size, and 0.02 eV at most). The search can miss a lower path or form. Of 53 routes that a test searched again, twice as hard and with other potentials, 4 ended with a saddle or a resting form over 0.1 eV lower, and 2 with one that much higher, by up to 23% of the barrier. Binding energies are less sure in proportion. The denser mesh moved 7 of them by 0.03 eV on average (9% of their size, and 0.06 eV at most), and the larger cells moved 10 by 0.04 eV (10%, and 0.14 eV at most).", "host": {"name": "Os", "structure": "hexagonal close-packed", "space_group": "P6_3/mmc (194)", "r²SCAN lattice constants, Å": [2.738, 2.738, 4.318], "r²SCAN bulk modulus, GPa": 427, "supercell": "96 sites, at least 10.95 Å from their images"}, "values": {"migration barrier, eV": {"r²SCAN": 3.33, "PBEsol": 3.38, "RPBE": 3.09, "optB86b-vdW": 3.2}, "vacancy's formation energy, eV": {"r²SCAN": 3.27, "PBEsol": 3.48, "RPBE": 3.08, "optB86b-vdW": 3.31}, "activation energy with equilibrium vacancies, eV": {"r²SCAN": 5.82, "PBEsol": 6.06, "RPBE": 5.42, "optB86b-vdW": 5.76}, "binding energy of the lowest pair, eV": {"r²SCAN": 0.78, "PBEsol": 0.79, "RPBE": 0.75, "optB86b-vdW": 0.75}, "activation energy at a fixed concentration of vacancies, eV": {"r²SCAN": 2.55, "PBEsol": 2.58, "RPBE": 2.34, "optB86b-vdW": 2.45}, "r²SCAN binding energy of a pair 4.74 Å apart, partly with the quicker settings, eV": 0.05, "the path's highest hop that moves the guest": {"in which": "the guest moves 2.41 Å", "its top over the lowest pair, eV": {"r²SCAN": 1.15, "PBEsol": 1.17, "RPBE": 1.05, "optB86b-vdW": 1.1}}, "directions": "That barrier is for travel within the (0 0 1) plane or any equivalent. A vacancy that goes further than 4.9 Å from the guest wasn't tried, and might open more directions at that barrier.", "migration barrier in all three dimensions (an upper bound), eV": {"r²SCAN": 3.49, "PBEsol": 3.54, "RPBE": 3.26, "optB86b-vdW": 3.34}, "agreement": "r²SCAN, PBEsol, RPBE and optB86b-vdW put the migration barrier from 3.09 to 3.38 eV, a spread of 9% of r²SCAN's value."}, "rates": {"about": "Each is log₁₀ of a rate in s⁻¹, as ν exp(−E/kT) with that functional's energy. ν is 3.4 THz, the frequency in a sine-shaped well of the limiting hop's r²SCAN height, length and mass. That leaves out the entropy and the number of equivalent hops, which can add two or more decades, and an error of 0.1 eV is 0.75 decades at 400 °C.", "one pair's passages over the highest saddle": {"100 °C": {"r²SCAN": -32.5, "PBEsol": -33.1, "RPBE": -29.2, "optB86b-vdW": -30.7}, "400 °C": {"r²SCAN": -12.4, "PBEsol": -12.8, "RPBE": -10.6, "optB86b-vdW": -11.4}, "800 °C": {"r²SCAN": -3.1, "PBEsol": -3.3, "RPBE": -2.0, "optB86b-vdW": -2.5}}, "one guest atom's, with equilibrium vacancies": {"100 °C": {"r²SCAN": -66.1, "PBEsol": -69.4, "RPBE": -60.6, "optB86b-vdW": -65.3}, "400 °C": {"r²SCAN": -31.1, "PBEsol": -32.9, "RPBE": -28.0, "optB86b-vdW": -30.6}, "800 °C": {"r²SCAN": -14.8, "PBEsol": -15.9, "RPBE": -12.9, "optB86b-vdW": -14.5}}}, "the lowest form, in r²SCAN": {"form": "The guest is on a site of Os, 0.18 Å from its centre. Empty site: Os (2.5 Å from the guest).", "guest's nearest atoms' distances, Å": {"Os": [2.69, 2.69, 2.72, 2.72, 2.78, 2.78, 2.8, 2.87, 2.87, 2.88, 2.88]}, "guest's Bader charge, e": 0.75, "guest's Bader volume, Å³": 13.4, "guest's moment, μB": 0.0, "relaxation volume, Å³": 0.8, "atoms around the guest (x y z from it, Å)": "Os -0.11 1.68 2.10; Os -1.51 -0.74 2.10; Os 1.33 -2.36 -0.17; Os 2.71 0.03 -0.17; Os -1.47 -2.36 -0.13; Os 1.31 2.46 -0.13; Os 1.30 -0.75 -2.37; Os -1.47 -0.74 -2.35; Os -0.10 1.64 -2.35; Os -2.87 0.06 -0.15; Os -1.49 2.46 -0.15"}, "the highest saddle, in r²SCAN": {"on a hop in which": "an atom of Os moves 2.68 Å", "that atom's nearest atoms' distances, Å": {"Os": [2.41, 2.47, 2.47, 2.59, 2.83, 2.83, 2.9, 2.9]}, "guest's nearest atoms' distances, Å": {"Os": [2.7, 2.71, 2.73, 2.73, 2.76, 2.78, 2.79, 2.79, 2.84, 2.89, 2.89, 3.43]}, "guest's Bader charge, e": 0.76, "guest's Bader volume, Å³": 13.0, "guest's moment, μB": 0.0, "relaxation volume, Å³": 4.2, "atoms around the guest (x y z from it, Å)": "Os -0.07 1.58 2.20; Os -0.07 1.58 -2.20; Os 1.34 -0.89 -2.21; Os 1.34 -0.89 2.21; Os -1.65 2.22 0.00; Os 2.77 -0.13 0.00; Os -1.44 -0.89 2.22; Os -1.44 -0.89 -2.22; Os 1.32 -2.51 0.00; Os -2.88 -0.13 0.00; Os -1.45 -2.50 0.00; Os 0.45 3.40 0.00"}, "path": {"about": "Energies here are r²SCAN's with the quicker settings, over form A, which is the lowest with the final ones. These hops can be repeated without end, and each round advances the guest by 2.37 Å along [2 1 0] on average.", "forms": {"A": {"energy, eV": 0.0, "form": "The guest is on a site of Os, 0.18 Å from its centre. Empty site: Os (2.5 Å from the guest)."}, "B": {"energy, eV": 0.17, "form": "The guest is on a site of Os, 0.16 Å from its centre. Empty site: Os (2.6 Å from the guest)."}, "C": {"energy, eV": 0.73, "form": "The guest is on a site of Os, 0.01 Å from its centre. Empty site: Os (4.7 Å from the guest)."}, "D": {"energy, eV": 0.75, "form": "The guest is on a site of Os, 0.0 Å from its centre. Empty site: Os (4.7 Å from the guest)."}}, "hops": [{"from": "B", "to": "C", "in which": "an atom of Os moves 2.68 Å", "top, eV": 3.41}, {"from": "C", "to": "B", "in which": "an atom of Os moves 2.68 Å", "top, eV": 3.41}, {"from": "B", "to": "D", "in which": "an atom of Os moves 2.64 Å", "top, eV": 3.4}, {"from": "D", "to": "B", "in which": "an atom of Os moves 2.64 Å", "top, eV": 3.4}, {"from": "B", "to": "B", "in which": "the guest moves 2.41 Å", "top, eV": 1.17}]}, "run_times": ["r²SCAN relaxation of the perfect supercell, in our DFT code (96 atoms): 90 s on 16 vCPUs (AMD EPYC).", "r²SCAN single points at the full cutoff, on the fine mesh with a search for lower electronic states, and on the coarse mesh, in our DFT code, 2 runs (95 to 96 atoms): 1,422 to 1,762 s each on 16 vCPUs (AMD EPYC).", "single points in PBEsol, RPBE, optB86b-vdW, in our DFT code, 2 runs (95 to 96 atoms): 238 to 382 s each on 8 vCPUs (AMD EPYC).", "relaxations of a reference crystal or molecule in each functional, in our DFT code, 4 runs (2 atoms): 12 to 25 s each on 8 vCPUs (AMD EPYC, AMD EPYC 9755, Intel Xeon 6975P-C).", "a search for forms and paths with the learned potential PET-OMat-S 1.0, which only proposes structures (95 atoms): 245 s on 8 vCPUs (AMD EPYC).", "a stretch of the search for the lowest path, which is many r²SCAN relaxations and elastic bands, in our DFT code (95 atoms): 191 s on one H100.", "r²SCAN single points at the full cutoff, on the fine mesh with a search for lower electronic states, and on the coarse mesh, in our DFT code, 7 runs (95 to 96 atoms): 43 to 61 s each on one H100.", "single points in PBEsol, RPBE, optB86b-vdW, in our DFT code, 2 runs (95 to 96 atoms): 13 to 74 s each on one H100.", "a search for single sites' forms with the learned potential PET-OMat-S 1.0, which only proposes structures, 2 runs (95 to 96 atoms): 32 to 122 s each on 4 vCPUs (AMD EPYC).", "r²SCAN relaxations of one site, in our DFT code, 2 runs (95 to 96 atoms): 135 to 180 s each on 8 vCPUs (AMD EPYC, AMD EPYC 9755)."]}